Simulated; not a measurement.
{"formula": "Rh3Pd2Pt4", "space_group": "C2/m", "property": "Bader charges", "method": {"name": "r²SCAN, with Bader's analysis of the density", "program": "our DFT code", "known_error": "In our tests on over 100 crystals, our DFT code's and VASP's mean charges of an element differed by 0.01 e in the median, and by about 0.3 e at most, in perchlorates, where our DFT code's match a calculation with all the electrons."}, "notes": ["A Bader charge is not an oxidation state: in a salt it's usually smaller, and in an alloy it also counts how the atoms share the space.", "Our own script averages the atoms' charges, and gives any maximum of the density on a bond between two like atoms of a non-metal or metalloid to those atoms.", "Electrons between the atoms, as in an electride, count as an atom's unless the density has a maximum there.", "The values leave out spin–orbit coupling.", "The remaining notes are on the crystal's structure and ground state.", "The magnetic orders were compared without spin–orbit coupling, which is strong on Rh, and can change which is lowest.", "r²SCAN can give a metal moments that are too large, or that the real one lacks, and can choose the wrong order."], "structure": {"cell": {"a": 11.71, "b": 3.896, "c": 6.153, "beta": 108.4}, "sites": [["Rh", "2a", 0, 0, 0], ["Rh", "4i", 0.1095, 0, 0.6651], ["Pd", "4i", 0.3349, 0, 0.9988], ["Pt", "4i", 0.2231, 0, 0.3328], ["Pt", "4i", 0.4466, 0, 0.6664]], "relaxed_in": "r²SCAN", "starting_structure": "a calculated one from the Alexandria database"}, "values": {"mean_charges_e": {"Rh": 0.21, "Pd": 0.04, "Pt": -0.18}, "mean_basin_volumes_Å3": {"Rh": 13.8, "Pd": 14.1, "Pt": 15.9}}, "ground_state": {"method": "r²SCAN", "program": "our DFT code", "energy_above_hull_meV_per_atom": 31, "magnetic_order": "ferromagnetic"}, "run_times": {"this_property": ["Our DFT code, r²SCAN single point with Bader charges (9 atoms, 720 k-points, spin-polarised): 51 s on 16 vCPUs (AMD EPYC)."]}}